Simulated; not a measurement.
{"title": "SiH₄(g) + H* → SiH₃* + H₂(g), at a surface Si atom on H-covered Si₀.₅Ge₀.₅(001)-2×1, strained to the lattice of Si (−2.0%)", "sort": "exchange with a surface group", "process": "epitaxy on Si₀.₅Ge₀.₅ from the vapour, or its doping, pretreatment or contamination", "equation": "SiH₄(g) + H* → SiH₃* + H₂(g)", "surface": "H-covered Si₀.₅Ge₀.₅(001)-2×1, strained to the lattice of Si (−2.0%): rows of dimers, eight to a cell. Each dangling bond bears H. The site is a surface Si atom. In the equation, * marks a group on the surface.", "molecules": ["silane"], "series": [{"series": "exchange with a surface group, as the crystal changes (reaction: SiH₄(g) + H* → SiH₃* + H₂(g); face: (001)-2×1; cover of the other sites: H; strain: that of growth on Si; at a surface Si atom)", "what_changes": "the crystal", "here": "Si₀.₅Ge₀.₅"}, {"series": "exchange with a surface group, as the reaction changes (crystal: Si₀.₅Ge₀.₅; face: (001)-2×1; cover of the other sites: H; strain: that of growth on Si; at a surface Si atom)", "what_changes": "the reaction", "here": "SiH₄(g) + H* → SiH₃* + H₂(g)"}], "method": {"slab": "The slab has 7 atomic layers, and was built, before its strain, at the weighted mean of the r²SCAN+rVV10 lattice constants of Si and Ge. Its atoms are in one fixed random arrangement, apart from the site's, and other arrangements would give other values. Its lowest two layers are held, as is the underside's ending of H. The top's reconstruction and cover were chosen, and weren't tested against others. For this record DFT relaxed all but the 64 held atoms of the slab's 160 (Ge₅₅Si₅₇H₄₈), in a periodic cell of 15.37 by 15.37 Å at 90° (2.36 nm²) that is 27.5 Å high.", "dft": "Plane-wave PAW DFT in our DFT code, with a cutoff of 510 eV (around which the plane waves fade out), the single k-point (0.25, 0.25), Gaussian smearing of 0.02 eV and a dipole correction. Each gas is one molecule in a box, at the same cutoff. Structures were converged on r²SCAN+rVV10's own forces, to 0.03 eV/Å unless a doubt says otherwise, by our optimiser, in which a learned potential only chooses the next point. Each energy is then a single point with a search for lower electronic states, magnetic ones included. The values in HSE06-D3(BJ), rev-vdW-DF2, RPBE and ωB97M-V are such single points on r²SCAN+rVV10's structures, and not those methods' own minima or saddles. RPBE has no dispersion term, so can put a state that dispersion binds, as it does a large adsorbed molecule, far too high.", "search": "Paths were searched with the potential PET-MAD (PET-MAD-S 1.6, learned from r²SCAN without spin), with D3(BJ) added. From 2 choices of reacting atoms it relaxed 112 poses with the bonds half made, tried to climb from 20 of them to saddles, and drove the bonds from 10 other starts, and found 12 paths, repeats included. The choices were of these sorts: the two bonds swap partners; the molecule's Si atom gives one of its own H atoms to the leaving group, and takes the surface's. 5 of the lowest paths were then tried in DFT. The record gives one that runs downhill from the gas if there is one, and otherwise the lowest, preferring those without side reactions. Each saddle has a negative curvature in DFT, and was followed down on both sides. A lower path, or another reaction altogether, may exist. Any barrier between the gas and the path's start wasn't searched for in DFT.", "clusters": "A value “on a cluster” is the slab's in ωB97M-V, plus the named method's less ωB97M-V's on H14GeSi4, which is cut from each structure around the reacting atoms, with H on its 8 cut bonds. A gas is its own cluster. Those runs are our DFT code's, all-electron and scalar-relativistic, with the functionals in x2c-TZVPPall with added diffuse functions, and with no counterpoise correction. CCSD(T) is on restricted Hartree–Fock orbitals, with a frozen core and frozen natural orbitals, in x2c-TZVPPall, and MP2 adds the step to x2c-QZVPPall with diffuse functions, without extrapolating. Whatever the cluster leaves out, such as most of a molecule's binding by dispersion, stays the hybrid's. As a test of the cut, the change from r²SCAN+rVV10 to ωB97M-V in the barrier differs by 0.01 eV between cluster and slab, or 0% of that value.", "zero_point_terms": "They are harmonic, from the vibrations of 11 atoms at and around the reacting bonds, with all the others held. Each is for r²SCAN+rVV10's own states, and needn't suit a method whose value is between others.", "warnings": "The optimiser's points go through the program's interface for dynamics, which can warn of a trajectory's energy whenever the search jumps to an unrelated structure. A real change of electronic state at a given structure shows against its single point, and is then listed as a doubt."}, "known_errors": ["This sort of step hasn't been checked against measurements. Where 17 of our saddles' energies from the gas were set against experiments, mostly for small molecules on silicon and metals, r²SCAN+rVV10 was off by 0.38 eV on average (70% of their mean size), and too low in 16. On the same structures the error was 0.30 eV (55%) in rev-vdW-DF2, 0.28 eV (51%) in RPBE.", "In 94 random steps of this kind, a second search with two to four times the tries found a path more than 0.1 eV lower, or one with no barrier, in 6, where barriers averaged 1.0 eV. Six slower ones hadn't ended, and neither search can find a mechanism that wasn't among its routes.", "On our structures, mostly of non-metals, VASP's single points repeated 133 of r²SCAN+rVV10's barriers to 0.008 eV on average (1% of their mean size), and 159 reaction energies to 0.012 eV (1%). A finer k-mesh moved such values by under 0.01 eV on average (under 1%), and by 0.17 eV at most.", "Energies are electronic ones, extrapolated to no smearing, with no zero-point, thermal or entropy terms and no spin–orbit coupling. They hold for this slab and coverage, and the slab's size wasn't varied for this case."], "reacting_bonds": {"site_and_mechanism": "the molecule's Si atom gives one of its own H atoms to the leaving group, and takes the surface's", "bonds_to_form": ["Si161–Si11", "Si161–H159", "H163–H162"], "bonds_to_break": ["Si161–H162", "Si161–H163", "Si11–H159"]}, "outcome": "One saddle was found on the path.", "values": [{"quantity": "barrier", "definition": "The energy of the saddle less that of the adsorbed complex. The path itself starts 0.04 eV above the latter, and no barrier between those two was calculated.", "eV": {"r²SCAN+rVV10": 2.38, "CCSD(T) on a cluster": 2.61, "HSE06-D3(BJ)": 2.45, "rev-vdW-DF2": 2.28, "RPBE": 2.21, "ωB97M-V": 2.55}, "agreement": "The slab's 4 methods with dispersion span 0.27 eV, or 11% of r²SCAN+rVV10's value.", "zero_point_term_to_add_eV": {"r²SCAN+rVV10": -0.12}}, {"quantity": "saddle's energy from the gas", "definition": "The energy of the saddle less that of the reactants apart. It's negative where the saddle lies below the gas's level.", "eV": {"r²SCAN+rVV10": 2.18, "CCSD(T) on a cluster": 2.35, "HSE06-D3(BJ)": 2.14, "rev-vdW-DF2": 2.08, "RPBE": 2.38, "ωB97M-V": 2.28}, "agreement": "The slab's 4 methods with dispersion agree on the sign, and span 0.20 eV, or 9% of r²SCAN+rVV10's value. RPBE, without dispersion, has the same sign as r²SCAN+rVV10.", "zero_point_term_to_add_eV": {"r²SCAN+rVV10": -0.09}}, {"quantity": "reverse barrier", "definition": "The energy of the saddle less that of the path's end.", "eV": {"r²SCAN+rVV10": 2.39, "CCSD(T) on a cluster": 2.54, "HSE06-D3(BJ)": 2.48, "rev-vdW-DF2": 2.33, "RPBE": 2.31, "ωB97M-V": 2.43}, "agreement": "The slab's 4 methods with dispersion span 0.15 eV, or 6% of r²SCAN+rVV10's value.", "zero_point_term_to_add_eV": {"r²SCAN+rVV10": -0.03}}, {"quantity": "largest rise", "definition": "Each method's own largest rise from one state to a later one, between the reactants and the products, among the states that it calculated. In r²SCAN+rVV10 it's from the adsorbed complex to the saddle.", "eV": {"r²SCAN+rVV10": 2.38, "CCSD(T) on a cluster": 2.61, "HSE06-D3(BJ)": 2.45, "rev-vdW-DF2": 2.28, "RPBE": 2.38, "ωB97M-V": 2.55}, "agreement": "The slab's 4 methods with dispersion span 0.27 eV, or 11% of r²SCAN+rVV10's value.", "zero_point_term_to_add_eV": {"r²SCAN+rVV10": -0.12}}, {"quantity": "adsorption energy", "definition": "The energy of the adsorbed complex less that of the reactants apart. It's negative where the gas binds, before it reacts. Only places near the reacting sites were searched.", "eV": {"r²SCAN+rVV10": -0.2, "CCSD(T) on a cluster": -0.26, "HSE06-D3(BJ)": -0.31, "rev-vdW-DF2": -0.2, "RPBE": 0.17, "ωB97M-V": -0.27}, "agreement": "The slab's 4 methods with dispersion agree on the sign, and span 0.11 eV, or 55% of r²SCAN+rVV10's value. RPBE, without dispersion, has the opposite sign to r²SCAN+rVV10.", "zero_point_term_to_add_eV": {"r²SCAN+rVV10": 0.04}}, {"quantity": "reaction energy", "definition": "The energy of the products apart less that of the reactants apart. It's negative where the step releases energy. The surface after was relaxed from this path's end, and may not be in its lowest form.", "eV": {"r²SCAN+rVV10": -0.17, "CCSD(T) on a cluster": -0.14, "HSE06-D3(BJ)": -0.29, "rev-vdW-DF2": -0.21, "RPBE": 0.01, "ωB97M-V": -0.1}, "agreement": "The slab's 4 methods with dispersion agree on the sign, and span 0.19 eV, or 112% of r²SCAN+rVV10's value.", "zero_point_term_to_add_eV": {"r²SCAN+rVV10": -0.1}}, {"quantity": "reaction energy before anything leaves", "definition": "The energy of the path's end less that of the reactants apart.", "eV": {"r²SCAN+rVV10": -0.21, "CCSD(T) on a cluster": -0.19, "HSE06-D3(BJ)": -0.35, "rev-vdW-DF2": -0.25, "RPBE": 0.07, "ωB97M-V": -0.15}, "agreement": "The slab's 4 methods with dispersion agree on the sign, and span 0.20 eV, or 95% of r²SCAN+rVV10's value. RPBE, without dispersion, has the opposite sign to r²SCAN+rVV10.", "zero_point_term_to_add_eV": {"r²SCAN+rVV10": -0.06}}, {"quantity": "desorption energy of what leaves", "definition": "The energy of the products apart less that of the path's end. It includes the surface's relaxation afterwards, and no barrier to it was searched for.", "eV": {"r²SCAN+rVV10": 0.03, "CCSD(T) on a cluster": 0.05, "HSE06-D3(BJ)": 0.06, "rev-vdW-DF2": 0.04, "RPBE": -0.06, "ωB97M-V": 0.05}, "agreement": "The slab's 4 methods with dispersion agree on the sign, and span 0.03 eV.", "zero_point_term_to_add_eV": {"r²SCAN+rVV10": -0.04}}], "rate_constants": {"about": "log₁₀ of rates in s⁻¹ over one saddle at one site, by harmonic transition-state theory. Each takes its method's energies, and r²SCAN+rVV10's quantum vibrations of the atoms that the zero-point terms cover, with those under 50 cm⁻¹ raised to that. The spread is that of the methods with dispersion. It isn't the whole error, since tunnelling, other paths, anharmonic motion and the other atoms' entropy are left out. None is given where a barrier is too low for the theory, or from a molecule that the method binds by under 3kT. They haven't been checked against measurements, and aren't rates of growth or etching.", "tables": [{"of": "From the gas over the saddle. It's for a free site and an ideal gas at 1 Torr, and holds while adsorbed molecules mostly desorb again. None is given where they would mostly fill the site.", "rates": [{"celsius": 400, "log10_per_second": {"r²SCAN+rVV10": -11.0, "CCSD(T) on a cluster": -12.2, "HSE06-D3(BJ)": -10.6, "rev-vdW-DF2": -10.2, "RPBE": -12.5, "ωB97M-V": -11.7}, "spread_in_decades": 2.0}, {"celsius": 600, "log10_per_second": {"r²SCAN+rVV10": -7.1, "CCSD(T) on a cluster": -8.1, "HSE06-D3(BJ)": -6.8, "rev-vdW-DF2": -6.5, "RPBE": -8.3, "ωB97M-V": -7.7}, "spread_in_decades": 1.6}, {"celsius": 800, "log10_per_second": {"r²SCAN+rVV10": -4.6, "CCSD(T) on a cluster": -5.4, "HSE06-D3(BJ)": -4.4, "rev-vdW-DF2": -4.1, "RPBE": -5.6, "ωB97M-V": -5.1}, "spread_in_decades": 1.3}, {"celsius": 1000, "log10_per_second": {"r²SCAN+rVV10": -2.9, "CCSD(T) on a cluster": -3.6, "HSE06-D3(BJ)": -2.7, "rev-vdW-DF2": -2.5, "RPBE": -3.7, "ωB97M-V": -3.3}, "spread_in_decades": 1.1}]}, {"of": "From the adsorbed complex over the saddle. The molecule can desorb instead, so this doesn't rank gases by how readily they react.", "rates": [{"celsius": 400, "log10_per_second": {"r²SCAN+rVV10": null, "CCSD(T) on a cluster": -5.2, "HSE06-D3(BJ)": -4.0, "rev-vdW-DF2": null, "RPBE": null, "ωB97M-V": -4.8}}, {"celsius": 600, "log10_per_second": {"r²SCAN+rVV10": null, "CCSD(T) on a cluster": -0.9, "HSE06-D3(BJ)": 0.1, "rev-vdW-DF2": null, "RPBE": null, "ωB97M-V": -0.5}}]}]}, "states": {"about": "All of these are r²SCAN+rVV10's, unless a key names another method. An atom's number is its place in the cell, and a bonded neighbour is any atom within about 1.3 times the sum of the covalent radii, which at a saddle can be a mere contact. Energies count from the surface before the step, with any arriving gas far away. An imaginary wavenumber is from DFT's curvature along a direction that the optimiser's model gave, so its size is a lower limit. Stiff vibrations are the harmonic ones above 1300 cm⁻¹, of the atoms around the reacting bonds alone. Bader's charges are left out where their basins were doubtful, and on a slab with covalent bonds between like atoms, where their signs can mislead. Löwdin's are on another scale, and are too positive by the electrons that their orbitals miss, as their mean shows. A slab's gap and edges are those of the whole thin slab at its k-points, surface states and underside included, so they aren't the material's own. Those points omit Γ, so they can overstate even the slab's gap, and serve only to compare states. Where a molecule has no bound empty level, its LUMO is a state of its box. The dipole is the whole cell's, and is positive where its positive end is on top.", "in_order": [{"state": "the surface before the step", "is": "a minimum", "lengths_Å": {"Si11–H159": 1.49}, "stiff_vibrations_per_cm": [2156, 2163], "bonded_neighbours_Å": {"Si11": "H159 1.49, Si27 2.34, Si12 2.39, Ge23 2.38", "H159": "Si11 1.49"}, "loewdin_charges_e": {"Si11": 0.17, "H159": -0.04, "mean of all atoms": 0.03}, "gap_eV": {"r²SCAN+rVV10": 1.87, "HSE06-D3(BJ)": 2.3}, "band_edges_from_the_vacuum_eV": {"r²SCAN+rVV10": {"highest_filled": -5.06, "lowest_empty": -3.19}, "HSE06-D3(BJ)": {"highest_filled": -5.27, "lowest_empty": -2.97}}, "dipole_e_Å": 0.24}, {"state": "the arriving gas", "is": "a molecule of SiH₄", "lengths_Å": {"H163–H162": 2.42, "Si161–H162": 1.48, "Si161–H163": 1.48}, "stiff_vibrations_per_cm": [2237, 2242, 2243, 2244], "bonded_neighbours_Å": {"Si161": "H164 1.48, H163 1.48, H162 1.48, H165 1.48", "H162": "Si161 1.48", "H163": "Si161 1.48"}, "loewdin_charges_e": {"Si161": 0.56, "H162": -0.08, "H163": -0.08, "mean of all atoms": 0.05}, "homo_lumo_gap_eV": {"r²SCAN+rVV10": 8.81, "HSE06-D3(BJ)": 9.0}}, {"state": "the adsorbed complex", "is": "a minimum off the path, the lowest that was found with the gas whole, which may lie at another site", "energy_eV": -0.2, "lengths_Å": {"H163–H162": 2.42, "Si161–H162": 1.48, "Si161–H163": 1.48, "Si161–H159": 2.98, "Si161–H154": 3.12}, "stiff_vibrations_per_cm": [2157, 2164, 2217, 2231, 2236, 2241], "bonded_neighbours_Å": {"H154": "Si10 1.49", "H159": "Si11 1.49", "Si161": "H165 1.48, H162 1.48, H164 1.48, H163 1.48", "H162": "Si161 1.48", "H163": "Si161 1.48"}, "loewdin_charges_e": {"H154": -0.06, "H159": -0.06, "Si161": 0.53, "H162": -0.07, "H163": -0.11, "mean of all atoms": 0.03}, "gap_eV": {"r²SCAN+rVV10": 1.87, "HSE06-D3(BJ)": 2.29}, "dipole_e_Å": 0.25}, {"state": "the path's start", "is": "a minimum", "energy_eV": -0.16, "lengths_Å": {"Si161–Si11": 4.04, "Si161–H159": 3.09, "H163–H162": 2.42, "Si161–H162": 1.48, "Si161–H163": 1.48, "Si11–H159": 1.49}}, {"state": "the saddle", "is": "a saddle", "energy_eV": 2.18, "lengths_Å": {"Si161–Si11": 3.64, "Si161–H159": 2.84, "H163–H162": 1.15, "Si161–H162": 1.65, "Si161–H163": 1.52, "Si11–H159": 1.5}, "angles_deg": {"H162–Si161–Si11": 174, "H163–Si161–Si11": 143, "H159–Si11–Si161": 47, "H162–Si161–H159": 152, "H163–Si161–H159": 166, "Si11–H159–Si161": 110, "Si161–H162–H163": 63, "Si161–H163–H162": 75}, "imaginary_wavenumber_per_cm": 1056, "stiff_vibrations_per_cm": [1671, 2124, 2138, 2169, 2213, 2236], "bonded_neighbours_Å": {"Si11": "H159 1.50, Si27 2.34, Si12 2.40, Ge23 2.39", "H159": "Si11 1.50", "Si161": "H165 1.48, H164 1.48, H163 1.52, H162 1.65", "H162": "Si161 1.65", "H163": "Si161 1.52"}, "loewdin_charges_e": {"Si11": 0.16, "H159": -0.06, "Si161": 0.14, "H162": 0.11, "H163": 0.08, "mean of all atoms": 0.03}, "gap_eV": {"r²SCAN+rVV10": 1.86, "HSE06-D3(BJ)": 2.29}, "dipole_e_Å": 0.29}, {"state": "the path's end", "is": "a minimum", "energy_eV": -0.21, "lengths_Å": {"Si161–Si11": 2.34, "Si161–H159": 1.49, "H163–H162": 0.74, "Si161–H162": 3.36, "Si161–H163": 3.72, "Si11–H159": 3.15}, "stiff_vibrations_per_cm": [2164, 2193, 2204, 2211, 4396], "bonded_neighbours_Å": {"Si11": "Si161 2.34, Si27 2.35, Si12 2.40, Ge23 2.39", "H159": "Si161 1.49", "Si161": "H164 1.49, H165 1.49, H159 1.49, Si11 2.34", "H162": "H163 0.74", "H163": "H162 0.74"}, "loewdin_charges_e": {"Si11": 0.02, "H159": -0.07, "Si161": 0.4, "H162": 0.04, "H163": 0.02, "mean of all atoms": 0.03}, "gap_eV": {"r²SCAN+rVV10": 1.86, "HSE06-D3(BJ)": 2.29}, "dipole_e_Å": 0.24}, {"state": "the surface after the step", "is": "a minimum", "lengths_Å": {"Si161–Si11": 2.33, "Si161–H159": 1.49, "Si11–H159": 3.18}, "stiff_vibrations_per_cm": [2155, 2200, 2210, 2212], "bonded_neighbours_Å": {"Si11": "Si161 2.33, Si27 2.35, Si12 2.40, Ge23 2.39", "H159": "Si161 1.49", "Si161": "H164 1.49, H165 1.49, H159 1.49, Si11 2.33"}, "loewdin_charges_e": {"Si11": 0.02, "H159": -0.07, "Si161": 0.41, "mean of all atoms": 0.03}, "gap_eV": {"r²SCAN+rVV10": 1.87, "HSE06-D3(BJ)": 2.29}, "band_edges_from_the_vacuum_eV": {"r²SCAN+rVV10": {"highest_filled": -5.06, "lowest_empty": -3.2}, "HSE06-D3(BJ)": {"highest_filled": -5.28, "lowest_empty": -2.98}}, "dipole_e_Å": 0.23}, {"state": "the leaving gas", "is": "a molecule of H₂", "lengths_Å": {"H163–H162": 0.74}, "stiff_vibrations_per_cm": [4432], "bonded_neighbours_Å": {"H162": "H163 0.74", "H163": "H162 0.74"}, "loewdin_charges_e": {"H162": 0.04, "H163": 0.04, "mean of all atoms": 0.04}, "homo_lumo_gap_eV": {"r²SCAN+rVV10": 10.91, "HSE06-D3(BJ)": 11.49}}]}, "structures": {"about": "Positions in Å of the reacting groups and the atoms that hold them, with the vacuum along +z. The slab is periodic in its plane, so two bonded atoms may be printed a cell apart. The minima and saddles are r²SCAN+rVV10's.", "the path's start": "Si11 8.45 7.77 15.31; Si12 10.84 7.73 15.31; Ge23 7.81 5.80 14.15; Si27 7.85 9.63 14.03; H159 7.90 7.85 16.70; Si161 9.11 6.09 18.93; H162 9.62 5.15 19.95; H163 9.73 5.77 17.62; H164 7.64 5.97 18.82; H165 9.47 7.48 19.30", "the saddle": "Si11 8.45 7.78 15.32; Si12 10.85 7.73 15.32; Ge23 7.80 5.79 14.16; Si27 7.85 9.63 14.02; H159 7.88 7.89 16.69; Si161 9.25 6.14 18.47; H162 9.51 5.50 19.96; H163 10.08 5.02 19.09; H164 7.83 5.83 18.80; H165 9.67 7.40 19.13", "the path's end": "Si11 8.43 7.77 15.33; Si12 10.83 7.72 15.32; Ge23 7.81 5.80 14.13; Si27 7.86 9.63 14.02; H159 6.14 8.69 17.28; Si161 7.43 7.96 17.43; H162 9.81 5.92 18.67; H163 10.16 5.53 18.15; H164 7.15 6.62 18.02; H165 8.29 8.71 18.38"}, "run_times": ["relaxations with the learned potential PET-MAD and D3(BJ) (160 atoms): 22 s on 8 vCPUs (Intel Xeon).", "search for the step's paths with the learned potential PET-MAD and D3(BJ) (165 atoms): 4,367 s on 16 vCPUs (AMD EPYC).", "r²SCAN+rVV10 relaxation in our DFT code, with the learned potential PET-MAD choosing the steps, 5 runs (160 to 165 atoms): 93 to 173 s each on 16 vCPUs (AMD EPYC).", "r²SCAN+rVV10 single point in our DFT code, with a search for lower electronic states, 8 runs (160 to 165 atoms): 193 to 374 s each on 16 vCPUs (AMD EPYC).", "r²SCAN+rVV10 relaxation of a molecule in our DFT code, with the learned potential PET-MAD choosing the steps, 2 runs (2 to 5 atoms): 16 to 19 s each on 8 vCPUs (AMD EPYC).", "r²SCAN+rVV10 single point of a molecule in our DFT code, with a search for lower electronic states, 2 runs (2 to 5 atoms): 20 to 22 s each on 8 vCPUs (AMD EPYC, Intel Xeon).", "r²SCAN+rVV10 search for saddles and their ends in our DFT code, with the learned potential PET-MAD choosing the steps (165 atoms): 2,784 s on 16 vCPUs (AMD EPYC).", "rev-vdW-DF2 single point of a molecule in our DFT code, with a search for lower electronic states, 2 runs (2 to 5 atoms): 10 to 12 s each on 8 vCPUs (AMD EPYC).", "RPBE single point of a molecule in our DFT code, with a search for lower electronic states, 2 runs (2 to 5 atoms): 6 to 8 s each on 8 vCPUs (AMD EPYC).", "HSE06-D3(BJ) single point of a molecule in our DFT code, with a search for lower electronic states, 2 runs (2 to 5 atoms): 15 to 17 s each on 8 vCPUs (AMD EPYC).", "ωB97M-V single point of a molecule in our DFT code, with a search for lower electronic states, 2 runs (2 to 5 atoms): 33 to 37 s each on 8 vCPUs (AMD EPYC).", "rev-vdW-DF2 single point in our DFT code, with a search for lower electronic states (160 atoms): 110 s on 16 vCPUs (AMD EPYC).", "RPBE single point in our DFT code, with a search for lower electronic states (160 atoms): 153 s on 16 vCPUs (AMD EPYC).", "HSE06-D3(BJ) single point in our DFT code, with a search for lower electronic states (160 atoms): 28 s on one H200.", "ωB97M-V single point in our DFT code, with a search for lower electronic states (160 atoms): 94 s on one H200.", "rev-vdW-DF2 single points on 4 structures in our DFT code, with a search for lower electronic states (165 atoms): 723 s on 16 vCPUs (AMD EPYC).", "RPBE single points on 4 structures in our DFT code, with a search for lower electronic states (165 atoms): 542 s on 16 vCPUs (AMD EPYC).", "HSE06-D3(BJ) single points on 4 structures in our DFT code, with a search for lower electronic states (165 atoms): 112 s on one H200.", "ωB97M-V single points on 4 structures in our DFT code, with a search for lower electronic states (165 atoms): 388 s on one H200.", "r²SCAN+rVV10 force constants by finite differences in our DFT code, 5 runs (160 to 165 atoms): 844 to 1,613 s each on 16 vCPUs (AMD EPYC).", "r²SCAN+rVV10 force constants by finite differences in our DFT code, 2 runs (2 to 5 atoms): 35 to 48 s each on 8 vCPUs (AMD EPYC).", "single points of a molecule or a capped cluster in HSE06-D3(BJ), ωB97M-V, r²SCAN+rVV10, in a triple-zeta basis, in our DFT code, 7 runs (2 to 19 atoms): 3 to 15 s each on 8 vCPUs (AMD EPYC, Intel Xeon).", "CCSD(T) of a molecule or a capped cluster in a triple-zeta basis, with MP2 in a quadruple-zeta one, in our DFT code, 3 runs (2 to 14 atoms): 4 to 43 s each on 8 vCPUs (AMD EPYC, Intel Xeon).", "CCSD(T) of a molecule or a capped cluster in a triple-zeta basis, with MP2 in a quadruple-zeta one, in our DFT code, 4 runs (17 to 19 atoms): 50 to 63 s each on 16 vCPUs (AMD EPYC)."]}